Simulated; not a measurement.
{"formula": "LaCe2O4Br", "space_group": "P2/m", "property": "refractive index and optical absorption", "method": {"name": "r²SCAN+U by independent particles, moved to HSE06's gap, without excitons, local fields, phonons or spin–orbit coupling", "program": "dft", "known_error": "We have no test on magnets, and in our tests on 54 other crystals with direct gaps over 1.2 eV, it missed the refractive index measured below the gap by 3% on average."}, "notes": ["Spin–orbit coupling, which is left out, splits a partly filled f shell, and may change the gap and this spectrum markedly.", "The onsets share the error of HSE06's gap. We have no test on such magnets, and in our tests on 44 magnetic insulators of 3d metals HSE06 missed the measured gap by 0.7 eV on average.", "The remaining notes are on the crystal's structure and ground state.", "An order of f orbitals can distort a crystal far more here than it really does.", "In our tests on UO₂, CeO₂ and CeF₃, the gap in r²SCAN+U was about 1 to 3 eV too narrow (against the measured gaps in Chen and Kaltsoyannis, J. Phys. Chem. C 126, 11426, 2022; Lukens et al., Chemical Science, 2023; and Itoh et al., Journal of Luminescence, 2009).", "r²SCAN+U can choose the wrong magnetic order, or give one to a crystal that really has none."], "caution": "Some of these results are doubtful; see the notes after them.", "structure": {"cell": {"a": 4.08, "b": 4.077, "c": 9.445, "beta": 92.36}, "sites": [["La", "1a", 0, 0, 0], ["Ce", "2n", 0.4697, 0.5, 0.7348], ["O", "2m", 0.4866, 0, 0.8423], ["O", "2n", 0.0126, 0.5, 0.1585], ["Br", "1c", 0, 0, 0.5]], "relaxed_in": "r²SCAN+U (U = 1 eV on Ce)", "starting_structure": "a calculated one from the Alexandria database"}, "values": {"refractive_index_at_long_wavelengths": 2.0, "electronic_permittivity": 4.0, "refractive_index_at_589_nm": 2.1, "refractive_index_at_589_nm_by_polarisation": {"along b": 2.06, "at 34° from a": 2.09, "at 32° from c": 2.15}, "birefringence_at_long_wavelengths": 0.058, "birefringence_at_589_nm": 0.089, "abbe_number": null, "onset_of_direct_absorption_at_1_per_μm_eV": 2.24, "onset_above_band_gap_eV": 0.33, "onset_of_direct_absorption_at_10_per_μm_eV": 5.93, "direct_absorption_at_589_nm_per_μm": 0.31, "efficiency_of_an_ideal_solar_cell_0.5_μm_thick_by_direct_absorption_percent": 15.1}, "ground_state": {"method": "r²SCAN+U", "program": "dft", "energy_above_hull_meV_per_atom": 48, "magnetic_order": "ferromagnetic", "kind_of_order_is_decided_in_this_method": false}, "notes_on_the_results": {"notes": ["Every transition is moved up by 1.37 eV, which makes the least direct gap 2.04 eV, as in HSE06. The band gap in HSE06 is 1.90 eV, and without phonons nothing is absorbed between the two. The spectrum's run in the DFT code moved the transitions up by 1.17 eV, and our own script moved them from there to HSE06's direct gap, keeping their dipoles and finding the change in ε₁ by the Kramers–Kronig relation.", "The transition across r²SCAN+U's least direct gap, at Γ, is weak: its Kane energy 2|p|²/m is 0.04 eV, as a mean over polarisations. No transition at that point up to 3.0 eV higher has a mean Kane energy of 1 eV.", "Some polarisation reaches 1 per μm at 2.12 eV, and at 3.07 eV all of them do, a spread of 0.95 eV. The first polarisation lies at 38° from a and the last along b, 90° apart.", "Up to 9 eV, the mean ε₂, smoothed by 0.1 eV, has peaks of 0.65 at 3.3 eV and 5.4 at 7.9 eV.", "Light of 589 nm lies above the direct gap, so the index there is the real part of a complex one, which we haven't tested and which can change fast with the wavelength. The mean index rises by 0.0129 from 656 to 486 nm, for an Abbe number of 85.6, which doesn't count, since the crystal absorbs at or near those wavelengths.", "The mean indices, the absorption, its onsets and the efficiency are from n and k averaged over the three principal polarisations, whose permittivities are the eigenvalues of the complex tensor. The electronic permittivity is the mean of those eigenvalues in the static limit, and so needn't be the mean index squared. At 589 nm the three polarisations have indices of 2.06, 2.09 and 2.15, and coefficients 4πk/λ of under 0.01, 0.06 and 0.87 per μm. The onsets that are given for single polarisations are for linear ones, which needn't be these. Where the polarisations differ much, a real film or powder can be far from their mean, depending on its grains' size and orientation.", "Sunlight (AM1.5G) offers 16.9 mA/cm² above the band gap of 1.90 eV, of which a film 500 nm thick on a mirror, with no reflection at its front, absorbs 10.3 by direct transitions. With only the radiative loss of a perfect absorber with that gap, a film's efficiency would be 15.1%. That is as uncertain as the absorption near the edge.", "The shift exceeds the gap that it corrects, so the strength of the absorption near the edge is uncertain. Where that absorption is strong, the index is uncertain too, even at long wavelengths. In a magnet one shift for all transitions is crude, and those within an ion's own shell, which colour many such crystals, are missing. r²SCAN+U misplaces the f levels of La and Ce, so the transitions from or to them are unreliable.", "The remaining notes are on the crystal's structure and ground state.", "The crystal's relaxation began in space group P4/mmm with 8 atoms in the primitive cell, and didn't keep that symmetry.", "The magnetic order is undecided, since the lowest states are too close to rank with confidence.", "The gap depends on the order: in r²SCAN+U and on the same k-points, another state, with opposed spins and no net moment, has a gap that is 0.06 eV wider."]}, "run_times": {"this_property": ["HSE06 single point with band energies, 2 runs (8 atoms, 50 k-points, bands at 8 k-points, spin-polarised): 3.8 to 9.7 min each on 16 vCPUs (Intel Xeon).", "PBEsol+U single point, 2 runs (8 atoms, 18 k-points, spin-polarised): 23 to 45 s each on 4 vCPUs (Intel Xeon).", "PBEsol+U single point (8 atoms, 18 k-points, spin-polarised): 11 s on 16 vCPUs (Intel Xeon).", "PBEsol+U search for the lowest filling of the orbitals (8 atoms, 18 k-points, spin-polarised, light settings): 23 s on 4 vCPUs (Intel Xeon).", "r²SCAN+U single point with independent-particle optics, 2 runs (8 atoms, 240 k-points, spin-polarised): 59 s (1 k-point for the optics, 48 empty bands) and 5.7 min (67 empty bands, k·p interpolation between the k-points) on 16 vCPUs (Intel Xeon).", "Together these used 5.5 vCPU-hours.", "Of these, the runs added for a hybrid functional (methods run: HSE06, PBEsol+U) used 3.7 vCPU-hours.", "Of these, the runs added for an absorption spectrum (methods run: r²SCAN+U) used 1.8 vCPU-hours.", "A calculation may also rest on runs that weren't added for it."]}}